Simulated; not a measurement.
{"formula": "Sc4RuZn3", "space_group": "P4/mmm", "property": "Mössbauer parameters", "of": {"nucleus": "99Ru"}, "method": {"name": "r²SCAN", "program": "dft", "known_error": "In our tests its isomer shifts missed 11 measured ones by 0.06 mm/s on average, of a range of 1.9."}, "notes": ["The parameters are for atoms at rest. Velocities are for the γ ray of 89.4 keV. The coupling is eQVzz, for the excited level's tabulated quadrupole moment Q of +231 mb (Stone, IAEA, INDC(NDS)-0833, 2021).", "The isomer shift is against Ru metal, from the density at the nucleus by a straight line that is fitted to the measured shifts of 11 sites. Four of those are complex ions, which we calculated in salts of our own choice. We haven't compared this nucleus's calculated couplings with measured ones."], "structure": {"cell": {"a": 3.294, "c": 13.246}, "sites": [["Sc", "2g", 0, 0, 0.1137], ["Sc", "2g", 0, 0, 0.3722], ["Ru", "1c", 0.5, 0.5, 0], ["Zn", "1d", 0.5, 0.5, 0.5], ["Zn", "2h", 0.5, 0.5, 0.2447]], "relaxed_in": "r²SCAN", "starting_structure": "a calculated one from the Alexandria database"}, "values": {"sites": {"Ru": {"isomer_shift_mm_per_s": -0.04, "quadrupole_coupling_mm_per_s": 0.42, "Vzz_1e21_V_per_m2": 5.39, "asymmetry": 0, "Vzz_axis": "along c"}}}, "ground_state": {"method": "r²SCAN", "program": "dft", "energy_above_hull_meV_per_atom": 2, "magnetic_order": "none"}, "notes_on_the_results": {"notes": ["By Löwdin's projections, Ru's d orbitals hold 7.59 electrons, and dxy + dx²−y² − (dxz + dyz)/2 − dz² is −0.06, with z along the axis of Vzz. These counts move charge from anions to cations, so they compare only between sites with like neighbours, and to about 0.03 electron. A positive imbalance makes Vzz more positive, but uneven p orbitals, which aren't counted, often outweigh it."]}, "run_times": {"this_property": ["r²SCAN single point with electric field gradients (8 atoms, 2,704 k-points): 17 s on 16 vCPUs (AMD EPYC).", "r²SCAN single point with electric field gradients (8 atoms, 1,350 k-points): 29 s on 4 vCPUs (AMD EPYC).", "r²SCAN single point (8 atoms, 676 k-points): 27 s on 4 vCPUs (AMD EPYC).", "Together these used 8.3 vCPU-minutes."]}}